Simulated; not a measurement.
{"formula": "AsTeS2", "space_group": "P1", "property": "Seebeck coefficient against doping and temperature", "of": {"carriers": "holes"}, "method": {"name": "Boltzmann equation at a constant relaxation time, on r²SCAN's bands with spin–orbit coupling and without rVV10", "program": "The DFT code and BoltzTraP2 26.3.1", "known_error": "In our only tests with gaps over 1 eV in r²SCAN, on three oxides and TiCoSb, whose gaps reach 2.2 eV, it fell short of all 14 measured coefficients, typically by a third. Our checks add no k-points between the lines that a note describes, so a value can occasionally be off by several times what they show, above all where many bands cross near an edge, as in a supercell."}, "notes": ["Each mass is that of one parabolic band with as many holes and the same conductivity or Seebeck coefficient. Those are of the holes alone, and count the undoped crystal's own among them.", "While one sign of carrier conducts, the coefficient depends on how the relaxation time changes with energy, and not on its length. The second set of values has scattering in proportion to the density of states, which in doped crystals missed measurements by more, nearly always falling short, and sometimes had the wrong sign.", "The highest power factor is sought among the dopings of 10¹⁷ to 10²¹ per cm³ that give the coefficient the carriers' own sign, and leave the Fermi level within 0.5 eV of the gap.", "Doping only moves the Fermi level in the static crystal's bands, which is crude at 10²¹ per cm³. Phonon drag and polarons are left out, and whether the crystal can be so doped or so heated isn't calculated.", "The remaining notes are on the crystal's structure and ground state.", "Without spin–orbit coupling, a narrow gap in r²SCAN+rVV10 of a compound of Sb, Te, Hg or Tl can be too wide as well as too narrow."], "caution": "Some of these results are doubtful; see the notes after them.", "structure": {"cell": {"a": 4.69, "b": 5.939, "c": 8.719, "alpha": 89.66, "beta": 103.19, "gamma": 80.17}, "sites": [["As", "1a", 0, 0, 0], ["As", "1a", 0.5466, 0.5729, 0.9032], ["Te", "1a", 0.1505, 0.0388, 0.4336], ["Te", "1a", 0.3268, 0.5675, 0.4662], ["S", "1a", 0.1591, 0.5255, 0.7042], ["S", "1a", 0.2487, 0.6364, 0.0786], ["S", "1a", 0.58, 0.9339, 0.8266], ["S", "1a", 0.7599, 0.0536, 0.1997]], "relaxed_in": "r²SCAN+rVV10", "starting_structure": "a calculated one from the Alexandria database"}, "values": {"net_doping_per_cm3": [1e+18, 1e+19, 1e+20, 1e+21], "seebeck_coefficient_microvolt_per_K": {"300 K": [580, 384, 198, 53], "600 K": [667, 469, 273, 89], "900 K": [460, 504, 309, 115]}, "seebeck_coefficient_with_scattering_by_density_of_states_microvolt_per_K": {"300 K": [498, 304, 131, 29], "600 K": [604, 406, 215, 51], "900 K": [124, 448, 261, 76]}, "seebeck_coefficient_by_axis_microvolt_per_K": {"best conducting": {"300 K": [588, 391, 205, 55], "600 K": [670, 472, 276, 86], "900 K": [452, 502, 307, 107]}, "second": {"300 K": [546, 348, 161, 32], "600 K": [635, 437, 244, 119], "900 K": [473, 506, 316, 165]}, "third": {"300 K": [565, 369, 189, 61], "600 K": [675, 478, 284, 104], "900 K": [565, 529, 333, 138]}}, "conductivity_over_relaxation_time_1e18_per_ohm_m_s": {"300 K": [0.034, 0.34, 3.3, 25], "600 K": [0.028, 0.28, 2.7, 21], "900 K": [0.028, 0.22, 2.1, 17]}, "conductivity_over_relaxation_time_by_axis_1e18_per_ohm_m_s": {"best conducting": {"300 K": [0.083, 0.83, 8.2, 68], "600 K": [0.071, 0.71, 6.9, 55], "900 K": [0.072, 0.56, 5.5, 43]}, "second": {"300 K": [0.014, 0.14, 1.3, 4.8], "600 K": [0.0087, 0.086, 0.8, 5.0], "900 K": [0.0081, 0.063, 0.61, 4.9]}, "third": {"300 K": [0.0057, 0.056, 0.52, 3.1], "600 K": [0.0044, 0.044, 0.42, 3.2], "900 K": [0.0045, 0.037, 0.36, 2.9]}}, "undoped_seebeck_coefficient_microvolt_per_K": {"600 K": -310, "900 K": -261}, "undoped_seebeck_coefficient_with_scattering_by_density_of_states_microvolt_per_K": {"600 K": -694, "900 K": -497}, "undoped_seebeck_coefficient_by_axis_microvolt_per_K": {"best conducting": {"600 K": -329, "900 K": -275}, "second": {"600 K": -252, "900 K": -210}, "third": {"600 K": null, "900 K": null}}, "undoped_conductivity_over_relaxation_time_1e18_per_ohm_m_s": {"600 K": 0.00045, "900 K": 0.022}, "undoped_conductivity_over_relaxation_time_by_axis_1e18_per_ohm_m_s": {"best conducting": {"600 K": 0.0011, "900 K": 0.058}, "second": {"600 K": 0.00013, "900 K": 0.0061}, "third": {"600 K": 5.7e-05, "900 K": 0.0027}}, "undoped_carriers_of_each_sign_per_cm3": {"600 K": 5300000000000000.0, "900 K": 3.1e+17}, "fermi_level_below_the_valence_band_top_eV": {"300 K": [-0.1, -0.04, 0.03, 0.16], "600 K": [-0.27, -0.15, -0.03, 0.14], "900 K": [-0.46, -0.29, -0.11, 0.11]}, "conductivity_mass_in_electron_masses": {"300 K": [0.82, 0.82, 0.84, 1.1], "600 K": [1.0, 1.0, 1.0, 1.3], "900 K": [1.3, 1.3, 1.3, 1.7]}, "seebeck_mass_in_electron_masses": {"300 K": [2.0, 2.0, 2.0, 1.8], "600 K": [1.9, 1.9, 1.9, 1.6], "900 K": [1.7, 1.7, 1.7, 1.4]}, "highest_power_factor_over_relaxation_time_1e10_W_per_m_K2_s": {"300 K": 15, "600 K": 26, "900 K": 29}, "doping_at_that_power_factor_per_cm3": {"300 K": 2e+20, "600 K": 3e+20, "900 K": 4e+20}, "seebeck_coefficient_at_that_power_factor_microvolt_per_K": {"300 K": 142, "600 K": 176, "900 K": 189}, "gap_of_these_bands_eV": 1.03}, "ground_state": {"method": "r²SCAN+rVV10", "program": "dft", "energy_above_hull_meV_per_atom": 63, "magnetic_order": "none"}, "notes_on_the_results": {"notes": ["The undoped crystal's own electrons and holes change the coefficient by 10 μV/K or more up to 10¹⁸ per cm³ at 900 K, and the second set's often at heavier doping and lower temperature too. Those values hang on the gap, and on giving electrons and holes the same relaxation time. r²SCAN usually makes a gap too narrow. HSE06 gives these bands a gap of 1.45 eV.", "The bands have a gap of 1.03 eV, against a gap of 1.05 eV without spin–orbit coupling.", "Within 0.3 eV of their top, the valence bands have maxima at a point near k = (0.42, 0.48, 0.29) (2 valleys, in one spin–orbit branch), at the zone-boundary point k = (0.5, 0.5, 0) (one valley, in one spin–orbit branch, 0.03 eV lower), at a point near k = (0.02, 0.48, −0.4) (one valley, in one spin–orbit branch, 0.05 eV lower), at the zone-boundary point k = (0, 0.5, 0.5) (one valley, in one spin–orbit branch, 0.07 eV lower) and further off at other points. Here k is in the reciprocal axes of the conventional cell. Valleys with a barrier of under 15 meV between them count as one. Where the coupling parts the spins, a valley that is named for a point may lie beside it. Where two bands cross, the interpolation can make the crossing look like a valley.", "The sums count the calculated bands' states within 1.2 eV of the band edges, with BoltzTraP2's limit on the Fermi function's argument (fd._FD_XMAX) set to 60. For the second set, our script finds the mean squared velocity at each energy in bins of 0.005 meV, on up to eight randomly shifted k-meshes.", "BoltzTraP2 interpolated the bands from 1,228 k-points that symmetry leaves distinct, and misses further points near the edges by about 1 meV. The crystal's lattice planes lie up to 8.5 Å apart, so each k-point near a band edge was put on a line of 12 across the zone, at right angles to those planes. As a check, the sums were repeated with lines of half as many, and with a Fourier series that is smoother from one line to the next, each time with other random shifts. That changes the given tables of Seebeck coefficients and conductivities by 2% or less, with a coefficient's size taken as at least 86 μV/K and at most 500. Any that it changes by over 5%, or doesn't give, is null, as is an axis's coefficient wherever its conductivity is. So is any mass or power factor that rests on one, or itself changes by over 10%, or whose best doping isn't settled.", "The undoped values hang on the gap, and the coefficient above all on the assumption that electrons and holes have the same relaxation time. At 600 K they hold only for a perfect crystal, since a real one's defects can outnumber so few carriers. At 300 K so few carriers cross the gap that they aren't given.", "The values without an axis are for grains of all orientations side by side. In so low a symmetry the axes are the conductivity's principal ones, which are found anew at each doping and temperature. It can conduct under 5% as well along the third as it does at best, so the coefficient there is of little use, and a few carriers of the other sign can set it.", "The remaining notes are on the crystal's structure and ground state.", "The crystal's relaxation moved far from the starting structure.", "Started from a learned potential's guess instead, DFT relaxes the crystal into another form, with space group P1 and 29.14 Å³ per atom, which is 13 meV per atom lower, and which the energy above the hull doesn't count."]}, "run_times": {"this_property": ["r²SCAN single point, 2 runs (8 atoms): 9 s (48 k-points) and 33 s (192 k-points) on 4 vCPUs.", "r²SCAN single point with band energies, 3 runs (8 atoms, 48 k-points): from 29 s (bands at 66 k-points) to 62 s (bands at 173 k-points) on 4 vCPUs, summing to 2.3 min.", "r²SCAN+SOC single point with band energies (8 atoms, 48 k-points, bands at 98 k-points): 3.5 min on 4 vCPUs (AMD EPYC 7R43).", "r²SCAN+SOC single point with band energies, 4 runs (8 atoms, 48 k-points): from 61 s (bands at 190 k-points) to 3.6 min (bands at 239 k-points) on 16 vCPUs (Intel Xeon), summing to 8.3 min.", "r²SCAN+SOC single point with band energies (8 atoms, 48 k-points, bands at 265 k-points): 5 s on one H100 GPU.", "BoltzTraP2, band interpolation and Boltzmann transport, 3 runs (8 atoms, 14 bands): from 17 s (862 irreducible k-points) to 29 s (1,228 irreducible k-points) on 4 vCPUs (AMD EPYC), summing to 75 s.", "BoltzTraP2, band interpolation and search for valleys (8 atoms, 14 bands, 517 irreducible k-points): 9 s on 4 vCPUs (AMD EPYC).", "Together these used 2.7 vCPU-hours and 5 s of an H100."]}}